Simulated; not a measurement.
{"formula": "BaTiPt", "space_group": "P4/nmm", "property": "optical response and colour of a metal", "method": {"name": "r²SCAN", "program": "dft", "known_error": "In our tests on 21 metals, its reflectance near 633 nm missed the measured one by 4 percentage points in the median, but by 19 to 28 in copper, TiN and AuAl₂, and in an earlier test by 38 in VN."}, "notes": ["The spectrum is that of independent particles, without local fields or spin–orbit coupling. The free electrons' damping isn't calculated, but taken as 0.1 eV. The transitions between bands are smeared by 0.1 eV, and their lifetimes, which would smooth peaks and dips, are left out.", "A reflectance is a flat surface's at normal incidence, and the colour is that of its mirror reflection in daylight. They and ε are means over polarisations. The film is free-standing and has that mean ε, and the sunlight is AM1.5G. The sphere is far smaller than the wavelength, and a value for a range is a mean over photon energy. The dip is the lowest clear local minimum from 390 to 750 nm, and its place is only rough.", "The lowest plasmon is taken as the first energy at which ε₁ rises through zero with an ε₂ under 2, or under 5 if that zero is sharp. The strongest peak of energy loss can lie far higher. Over 8 eV ε₁ often grazes zero, so the plasmon can be many eV wide, and another zero could have counted. Its energy hasn't been tested against measurement."], "values": {"unscreened_plasma_energy_of_free_electrons_eV": 3.21, "least_unscreened_plasma_energy_over_polarisations_eV": 2.51, "polarisation_of_plasmon_and_onset": "across c", "lowest_plasmon_eV": 10.07, "interband_onset_eV": null, "reflectance_percent": {"450 nm": 38, "550 nm": 47, "633 nm": 43, "650 nm": 44}, "permittivity_at_633_nm": {"ε1": 3.4, "ε2": 13}, "dip_in_reflectance": {"wavelength_nm": 400, "reflectance_percent": 34}, "interband_ε2": {"0.5 eV": 20, "0.75 eV": 17, "1 eV": 15, "1.25 eV": 21, "1.5 eV": 18, "2 eV": 13, "3 eV": 8.3, "5 eV": 7.5}, "colour_CIELAB": {"L*": 74, "a*": -9, "b*": 6, "C*": 11}, "sunlight_absorbed_by_an_opaque_piece_percent": 52, "daylight_through_a_10_nm_film_percent": 30, "width_of_hyperbolic_range_eV": 0.0, "absorption_of_a_small_sphere_in_water_um2_per_um3": {"400 to 700 nm": 19, "700 to 1350 nm": 6.5}, "mean_interband_ε2_from_800_to_2500_nm": 18}, "structure": {"origin_choice": 2, "cell": {"a": 4.555, "c": 7.665}, "sites": [["Ba", "2c", 0.25, 0.25, 0.3531], ["Ti", "2a", 0.75, 0.25, 0], ["Pt", "2c", 0.25, 0.25, 0.8437]], "relaxed_in": "r²SCAN", "starting_structure": "a guess, made by putting other elements into a known structure and scaling its cell"}, "ground_state": {"method": "r²SCAN", "program": "dft", "energy_above_hull_meV_per_atom": 113, "magnetic_order": "none"}, "notes_on_the_results": {"notes": ["The free electrons' plasma energy is 3.21 eV (3.5 across c and 2.5 along c). The plasmon is given for light polarised across c, where the crystal conducts best. That polarisation's ε₁ first rises through zero at 0.88 eV, but with an ε₂ of 19 that is too damped to count as a plasmon. The lowest zero that is sharp, or has little loss, is the plasmon at 10.07 eV.", "Up to 8 eV, the mean ε₂ of the transitions between bands has local peaks of 22 at 1.3 eV and 11 at 4.5 eV. For light polarised across c, the ε₂ of the transitions between bands is already over 1 at 0.3 eV, the lowest energy that is looked at, so no onset is given. A clear window, in which it stays under 1 just above the plasmon, is looked for only where the plasmon lies under 5 eV.", "At 633 nm, depending on the polarisation, it reflects 42% across c and 45% along c, a contrast of 3 points.", "Between 0.5 and 5 eV, a small sphere of it in water absorbs with its most prominent peak at 3.64 eV, where its cross-section for each volume is 42 μm² per μm³ and ε is 0.15 + 6.3i for the polarisation that absorbs most. By 5 eV that cross-section has risen further, to 64. The sphere's plasmon needs ε₁ near −3.5 and a small ε₂.", "From 2.56 eV to 2.79 eV, ε₁ is negative for one polarisation and positive for another, and that is the widest of several such stretches. But to count as hyperbolic it has to be larger in size than ε₂ in both, and no such range is 0.05 eV wide. Within that stretch it comes nearest at 2.69 eV, where ε is −2.1 + 9.0i across c and 1.7 + 7.7i along c."]}, "run_times": {"this_property": ["r²SCAN single point with independent-particle optics (6 atoms, 384 k-points, 192-point k-mesh for the optics, 117 bands, k·p interpolation between the k-points): 52 s on 4 vCPUs (AMD EPYC)."]}}